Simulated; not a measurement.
{"formula": "K2DyPuO6", "space_group": "Fm-3m", "property": "refractive index and optical absorption", "method": {"name": "r²SCAN by independent particles, moved to HSE06's gap, without excitons, local fields, phonons or spin–orbit coupling", "program": "our DFT code", "known_error": "We have no test on magnets or with 4f electrons held in the core, and in our tests on 54 other crystals with direct gaps over 1.2 eV, it missed the refractive index measured below the gap by 3% on average."}, "notes": ["Spin–orbit coupling, which is left out, splits a partly filled f shell, and may change the gap and this spectrum markedly.", "The onsets share the error of HSE06's gap. We have no test on such magnets, and in our tests on four magnetic dioxides of actinides HSE06 missed the measured gap by 0.3 eV on average.", "The remaining notes are on the crystal's structure and ground state.", "Dy is calculated as trivalent, with its 4f electrons held in the core, so their moment and levels are left out. Its PAW file is pslibrary's, regenerated with an added f projector that was set by agreement with VASP.", "A partly filled 5f shell has several states in r²SCAN, and a calculation can end in one that is up to 0.1 eV per atom above the lowest, with another gap and another ranking of the magnetic orders.", "r²SCAN puts the filled 5f levels of plutonium too high and the empty ones too low, so the real gap may be much wider than r²SCAN's, as it was by 1.5 to 2 eV in our tests of three dioxides.", "With spin–orbit coupling a gap in r²SCAN is usually too narrow, so it needn't be nearer the real one than the gap without.", "The ground state's values with spin–orbit coupling are our DFT code's without it, plus the changes that VASP finds in r²SCAN, since our DFT code can't add it with our PAW files that hold 4f electrons in the core.", "r²SCAN can choose the wrong magnetic order, or give one to a crystal that really has none."], "caution": "Some of these results are doubtful; see the notes after them.", "values": {"refractive_index_at_long_wavelengths": 2.13, "electronic_permittivity": 4.55, "refractive_index_at_589_nm": 2.27, "abbe_number": 9.3, "onset_of_direct_absorption_at_1_per_μm_eV": 3.2, "onset_above_band_gap_eV": 0.03, "onset_of_direct_absorption_at_10_per_μm_eV": 3.22, "direct_absorption_at_589_nm_per_μm": 0, "efficiency_of_an_ideal_solar_cell_0.5_μm_thick_by_direct_absorption_percent": 2.8}, "structure": {"cell": {"a": 8.484}, "sites": [["K", "8c", 0.25, 0.25, 0.25], ["Dy", "4a", 0, 0, 0], ["Pu", "4b", 0.5, 0.5, 0.5], ["O", "24e", 0.2641, 0, 0]], "relaxed_in": "r²SCAN", "starting_structure": "a calculated one from the Alexandria database"}, "ground_state": {"method": "r²SCAN", "program": "our DFT code", "energy_above_hull_meV_per_atom": 0, "magnetic_order_without_4f_moments": "antiferromagnetic"}, "notes_on_the_results": {"notes": ["Every transition is moved up by 1.06 eV, which makes the least direct gap 3.20 eV, as in HSE06. The band gap in HSE06 is 3.17 eV, and without phonons nothing is absorbed between the two.", "The transition across r²SCAN's least direct gap is weak: its Kane energy 2|p|²/m is 0.05 eV, as a mean over polarisations. Several states lie at each end, and the Kane energy is summed over those at one end. The first transition at that point whose mean Kane energy is 1 eV or more lies 0.31 eV higher. But absorption is strong just above that gap, so the transition across the least direct gap doesn't describe the edge.", "Up to 10 eV, the mean ε₂, smoothed by 0.1 eV, has 6 peaks, of which the lowest in energy and the most prominent are 5.3 at 3.5 eV, 3.3 at 4.5 eV, 7.8 at 6.1 eV and 3.6 at 8.7 eV.", "Sunlight (AM1.5G) offers 1.1 mA/cm² above the band gap of 3.17 eV, of which a film 500 nm thick on a mirror, with no reflection at its front, absorbs 1.1. With only the radiative loss of a perfect absorber with that gap, a film's efficiency would be 2.8%.", "In a magnet one shift for all transitions is crude, and those within an ion's own shell, which colour many such crystals, are missing. Its magnetic order, with its orbitals, has less symmetry than the given structure, and so adds to any difference between polarisations. Domains, or warmth, would average that part out. With Pu, spin–orbit coupling could lower the edge by anything from almost nothing to about 1.2 eV, and no value from this spectrum is corrected for that. If p, d or f levels of Pu form a band edge, spin–orbit coupling mixes them, which can brighten a weak or forbidden transition, though not one that parity forbids. The 4f electrons of Dy are held in the core, so every transition from or to them is missing, and the real crystal can absorb light below these onsets. r²SCAN misplaces the f levels of Pu, so the transitions from or to them are unreliable.", "The order of its spins splits polarisations that the given structure makes alike, so the spread of the onsets is unsure, and the birefringence may owe something to that order.", "The remaining notes are on the crystal's structure and ground state.", "The ground state's moments on plutonium are the spins alone, without the orbital moments that spin–orbit coupling brings. The real moments on plutonium, and their order, may be quite different, or they may vanish.", "The ground state's band edges weren't searched for again with spin–orbit coupling, so its gap with that may be too wide."]}, "run_times": {"this_property": ["Our DFT code, HSE06 single point with band energies, 2 runs (20 atoms, 36 k-points, bands at 6 k-points, spin-polarised): 6.7 to 7.6 min each on 16 vCPUs (Intel Xeon).", "Our DFT code, PBEsol+U single point, 2 runs (20 atoms, 16 k-points, spin-polarised): 14 to 21 s each on 4 vCPUs (Intel Xeon).", "Our DFT code, PBEsol+U search for the lowest filling of the orbitals (20 atoms, 16 k-points, spin-polarised, light settings): 52 s on 4 vCPUs (Intel Xeon).", "Our DFT code, r²SCAN single point with independent-particle optics, 2 runs (20 atoms, 256 k-points, spin-polarised): 56 s (1 k-point for the optics, 64 empty bands) and 17 min (98 empty bands, k·p interpolation between the k-points) on 16 vCPUs (Intel Xeon).", "Together these used 8.6 vCPU-hours."]}}